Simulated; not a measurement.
{"formula": "Mg14CoCrO16", "space_group": "Pmmm", "property": "magnetic ground state among collinear orders", "method": {"name": "r²SCAN+U (U = 2.3 eV on Co and 1 eV on Cr)", "program": "dft", "known_error": "On oxides and halides with a U in our tests, it told rightly whether a magnet has a net moment or is an antiferromagnet in 158 of 184, missed measured ordered moments by 0.3 μB on average, and gave an order to 10 of 11 that really have none. Its competing phases and elements may have used any of our builds. Put on one zero, their energies agreed within 0.13 meV per atom in nine of ten, but about one magnetic run in fifty ended in another state."}, "notes": ["The moments are spins alone, and a site's is that within a sphere whose radius is about 0.4 of its atom's shortest bond.", "A label such as O3 counts that element's sites, in the structure's order.", "Moments that are too large can reverse the polarisation's sign, as they do in iron."], "caution": "Some of these results are doubtful; see the notes after them.", "values": {"magnetic_order": "ferromagnetic", "kind_of_order_is_decided_in_this_method": false, "net_moment_μB_per_formula_unit": 5.7, "magnetisation_T": 0.22, "site_moments_μB": {"Co": 2.1, "Cr": 2.73, "O3": 0.05}, "spin_polarisation_at_fermi_level_percent": -61, "list_of_orders": [{"order": "spins opposed in none of the Co–Co pairs at 4.21 Å, none of the Cr–Cr pairs at 4.21 Å, none of the Co–Cr pairs at 4.22 Å and all of the Co–Co pairs at 8.41 Å", "energy_meV_per_magnetic_atom": 0.0}, {"order": "parallel spins", "energy_meV_per_magnetic_atom": 0}, {"order": "spins opposed in none of the Co–Co pairs at 4.21 Å, none of the Cr–Cr pairs at 4.21 Å, half of the Co–Cr pairs at 4.22 Å and none of the Co–Co pairs at 8.41 Å", "energy_meV_per_magnetic_atom": 12.4}, {"order": "Co opposed to Cr (spins opposed in none of the Co–Co pairs at 4.21 Å, none of the Cr–Cr pairs at 4.21 Å, all of the Co–Cr pairs at 4.22 Å and none of the Co–Co pairs at 8.41 Å)", "energy_meV_per_magnetic_atom": 33}, {"order": "spins opposed in all of the Co–Co pairs at 4.21 Å, all of the Cr–Cr pairs at 4.21 Å, all of the Co–Cr pairs at 4.22 Å and none of the Co–Co pairs at 8.41 Å", "energy_meV_per_magnetic_atom": 131}]}, "structure": {"cell": {"a": 4.214, "b": 8.411, "c": 8.441}, "sites": [["Mg", "1a", 0, 0, 0], ["Mg", "1c", 0, 0, 0.5], ["Mg", "2o", 0.5, 0.2518, 0], ["Mg", "2p", 0.5, 0.2496, 0.5], ["Mg", "2s", 0.5, 0, 0.2488], ["Mg", "2t", 0.5, 0.5, 0.2447], ["Mg", "4u", 0, 0.2509, 0.2459], ["Co", "1e", 0, 0.5, 0], ["Cr", "1g", 0, 0.5, 0.5], ["O", "1b", 0.5, 0, 0], ["O", "1d", 0.5, 0, 0.5], ["O", "1f", 0.5, 0.5, 0], ["O", "1h", 0.5, 0.5, 0.5], ["O", "2m", 0, 0.2411, 0], ["O", "2n", 0, 0.2539, 0.5], ["O", "2q", 0, 0, 0.2533], ["O", "2r", 0, 0.5, 0.2638], ["O", "4v", 0.5, 0.2509, 0.2506]], "relaxed_in": "r²SCAN+U (U = 2.3 eV on Co and 1 eV on Cr)", "starting_structure": "a calculated one from the Materials Project"}, "ground_state": {"method": "r²SCAN+U", "program": "dft", "energy_above_hull_meV_per_atom": 53}, "notes_on_the_results": {"notes": ["By their coarse meshes of k-points, the list's energies can be several meV off.", "The polarisation is averaged over about 0.1 eV, and is negative since it favours the minority spin.", "The lowest calculated mixture of competing phases rests on the fitted energy of Co, with which that metal's compounds are usually off by 0.1 eV for each of its atoms, and seldom by over 0.3. Alloys and other metal-rich compounds of Co are left out in r²SCAN+U, and one of them might lower the mixture.", "The magnetic order is undecided, since the lowest states are too close to rank with confidence. One of them has opposed spins and no net moment, and the values are for another. The pairs that O bridges at over 140° are Co–O–Co at 4.21 Å (180°); Cr–O–Cr at 4.21 Å (180°); and Co–O–Cr at 4.22 Å (180°).", "This is the lowest state found from 15 collinear starts. The list's distances and energies, per Co or Cr atom, are from rougher runs with fewer k-points, on the structure relaxed from parallel spins. With the two compared states relaxed and with the full k-points, the best other state lies 0.1 meV per Co or Cr atom higher. The list leaves out further states, from +13.4 up.", "The electrons with a U may settle in several states, and this is the lowest that a search found in this cell.", "It isn't a half-metal: the minority spin has a gap of 1.66 eV, but the Fermi level lies 0.18 eV below it.", "The crystal comes out as a metal with its U, which suits insulators: a U favours moments, and an order of charges or orbitals that would open a gap can be missed."]}}